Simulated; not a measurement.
{"formula": "AgCl", "space_group": "Fm-3m", "property": "the electronic and static permittivities, Born charges and optical vibrations at Γ", "method": {"name": "the dielectric response, starting from the crystal as relaxed in LDA", "program": "our DFT code", "run_in": "LDA", "as_run": ["Our DFT code calculated the response to a field and the vibrations at Γ by perturbation theory in LDA, for the relaxed crystal."], "by_quantity": ["birefringence: LDA, of the electrons alone, at long wavelengths; in size", "refractive index: LDA, of the electrons alone, at long wavelengths"], "in_general": "Perturbation theory gives the electronic permittivity and, except in most magnets, the Born charges. Where it can't take the ground state's functional, another stands in. Harmonic vibrations give the ions' part. Against measurements, r²SCAN's electronic permittivity was typically 5% off (HSE06's 2%), at worst 31% high or 66% low, and the top frequency 3%. Across 120 crystals, r²SCAN's static permittivity was typically 4% off below 20, and 21% above. Our DFT code gives the electrons' response and force constants. A repeat uses VASP. Our own scripts take slopes where runs give only forces or Berry phases, impose symmetry and sum rules, find the modes, and apply Gonze and Lee's formulas."}, "notes": ["Our DFT code calculated the response to a field and the vibrations at Γ by perturbation theory in LDA, for the relaxed crystal."], "values": {"electronic_permittivity": 5.86, "static_permittivity": 11.6, "refractive_index": 2.421, "birefringence": 0, "lowest_optical_vibration_at_Γ_in_cm⁻¹": 130, "highest_vibration_at_Γ_without_the_longitudinal_shift_in_cm⁻¹": 130, "highest_vibration_at_Γ_with_the_longitudinal_shift_in_cm⁻¹": 182}, "structure": {"cell": {"a": 5.354}, "sites": [["Ag", "4a", 0, 0, 0], ["Cl", "4b", 0.5, 0.5, 0.5]], "relaxed_in": "LDA", "starting_structure": "a measured one from the Crystallography Open Database"}, "notes_on_the_results": {"notes": ["Electronic permittivity ε∞, with the ions held: 5.86. Well below the gap and above the vibrations, the mean gives a refractive index of 2.421.", "Born charges in e, as means over directions: Ag +1.41, Cl −1.41.", "Static permittivity, with the ions free and the cell held: 11.6. The ions' part comes from the vibration at 130 cm⁻¹, whose kinetic energy is 75% Cl and 25% Ag.", "Optical vibrations at Γ, without the longitudinal shift, in cm⁻¹: 130* (×3). Those marked * are infrared-active. With the field that a long polar wave brings, the highest frequency in any direction is 182 cm⁻¹."]}, "run_times": {"this_calculation": ["Our DFT code, LDA DFPT Γ-point phonons, permittivity and Born charges with their ground state (2 atoms, 6×6×6 k-mesh, 6×6×6 k-mesh for the field's response in a reduced basis): 15 s on 4 vCPUs (Intel Xeon)."]}}